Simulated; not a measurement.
{"formula": "BaBiO3", "space_group": "C2/m", "property": "infrared spectrum", "method": {"name": "r²SCAN, from the harmonic vibrations at Γ and the Born charges", "program": "dft", "known_error": "In our tests of r²SCAN on 200 measured infrared and Raman lines of 41 crystals, half of the frequencies were within 1.6% and nine in ten within 7%, soft ones worst, but no intensity was compared with a measurement."}, "notes": ["By symmetry, the optical modes are 7Ag + 5Bg, seen in Raman spectra alone; and 6Au + 9Bu, seen in infrared spectra alone.", "The lines are at their harmonic, transverse frequencies. Stability away from Γ wasn't calculated. Only some are described one by one, mostly the strongest. Intensities are areas, averaged over directions and for a mole of the formula as it's written. A relative one has the largest as 100, and is null where symmetry forbids the line. Brackets give the direction of the field that is absorbed. Only the main shares of the kinetic energy are given. A line with no motion named may still stretch bonds.", "The values leave out spin–orbit coupling."], "caution": "Some of these results are doubtful; see the notes after them.", "values": {"infrared_active_lines": 15, "strongest_line_cm-1": null}, "structure": {"cell": {"a": 10.641, "b": 6.15, "c": 6.207, "beta": 125.33}, "sites": [["Ba", "4i", 0.2489, 0, 0.7425], ["Bi", "2a", 0, 0, 0], ["Bi", "2d", 0, 0.5, 0.5], ["O", "4i", 0.2606, 0, 0.1886], ["O", "8j", 0.0396, 0.2577, 0.3011]], "relaxed_in": "r²SCAN", "starting_structure": "a measured one from the Crystallography Open Database"}, "ground_state": {"method": "r²SCAN", "program": "dft", "energy_above_hull_meV_per_atom": 0, "magnetic_order": "none"}, "notes_on_the_results": {"notes": ["In r²SCAN the gap is only 0.29 eV, under the 0.3 eV that we ask of an infrared spectrum. So the spectrum's numbers are only as calculated, and none but the number of lines counts as a value.", "The second strongest line, at 420 cm⁻¹, is 99% as strong as the strongest, so a small error could make them change places.", "The Born charges, as means over directions and each element's atoms, are 2.72 for Ba, 5.53 for Bi and −2.75 for O.", "The remaining notes are on the crystal's structure and ground state.", "In r²SCAN, a gap as narrow as this crystal's is often half the real one, or less."]}, "run_times": {"this_property": ["r²SCAN DFPT Γ-point phonons, permittivity and Born charges with their ground state (10 atoms, 5×5×5 k-mesh, 6×6×6 k-mesh for the field's response in a reduced basis): 8.1 min on 16 vCPUs (Intel Xeon)."]}}